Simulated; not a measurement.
{"formula": "Cr2SiO4", "space_group": "Fddd", "property": "lattice thermal conductivity", "of": {"temperature_K": 300}, "method": {"name": "the phonons' Boltzmann equation with three-phonon, four-phonon and isotope scattering but none by spins, and wave-like tunnelling between branches, on forces from r²SCAN+U", "program": "The DFT code, phono3py 4.13 and FourPhonon 1.3, with our own scripts for the force constants", "known_error": "In our test of r²SCAN near 300 K on 44 crystals that are bonded in three dimensions, it lay typically 13% above single crystals' measured values and 50% above polycrystals', and one in ten was off by a factor of 2. None of those was a metal or a magnet, or held hydrogen."}, "notes": ["The crystal is taken as perfectly ordered, and any mixing of its elements on one kind of site, as in a solid solution, would usually lower the conductivity, and greatly if their masses differ widely.", "The conductivity is a mean over directions, for the perfect lattice as it is at 0 K, whether or not that survives to this temperature.", "The force constants were fitted to the forces in 100 randomly displaced supercells, with Born charges found by perturbation theory with PBEsol+U, on the crystal as relaxed in that, with a U of 2.8 eV on Cr.", "The forces are those of the antiferromagnetic state that was calculated, at 0 K. Heat that the spins carry is left out, and so is their scattering of phonons. That scattering would lower the lattice's part, above all where the spins are disordered. In our test at 300 K, MnF₂, MnO and MnTe, and NiO and Fe₂O₃ with a U, came out at 0.7 to 1.4 times their measured conductivities, but Cr₂O₃ at 3.4 times.", "The strongest bonds set the cubic forces' share, which says little of a loosely held atom.", "The carriers' medians are weighted by the heat that each mode carries, and that of the free path needn't be the product of the other two. These medians follow whichever modes still carry the heat, so more scattering can raise them.", "The carriers' speed along a direction is only its part that way, and the figures that name no direction are of the mean.", "Branches are counted from the lowest at each wavevector.", "The phonons' mesh has 700 wavevectors, and a listed mode's share of the heat is that of all its equivalent wavevectors together. The modes nearest Γ also stand for the longer waves that the mesh misses, so their shares, and those of the lowest frequencies, depend on the mesh.", "Tunnelling between branches is in the conductivity, and is left out of the shares of the heat and of the medians.", "The grains' walls are taken to scatter every phonon. The values by axis within one grain have the bulk crystal's tunnelling.", "The heat capacity and the diffusivity too are the vibrations' alone.", "Wavevectors q are in the reciprocal axes of the conventional cell.", "The remaining notes are on the crystal's structure and ground state.", "In our tests on oxides, the gap in r²SCAN with a U missed measured ones by 0.5 eV on average, and was about as often too wide as too narrow.", "r²SCAN+U can choose the wrong magnetic order, or give one to a crystal that really has none."], "caution": "The crystal's structure or ground state is in some doubt; see the notes after the results.", "structure": {"origin_choice": 2, "cell": {"a": 5.686, "b": 9.687, "c": 11.179}, "sites": [["Cr", "16f", 0.125, 0.4827, 0.125], ["Si", "8a", 0.125, 0.125, 0.125], ["O", "32h", 0.0434, 0.2706, 0.4509]], "relaxed_in": "r²SCAN+U (U = 1 eV on Cr)", "starting_structure": "a measured one from the Crystallography Open Database"}, "values": {"conductivity_W_per_m_K": 14, "conductivity_by_axis_W_per_m_K": {"a": 15, "b": 6.7, "c": 21}, "isotopically_pure_conductivity_W_per_m_K": 14, "conductivity_in_100_nm_grains_W_per_m_K": 8.6, "conductivity_by_axis_within_one_100_nm_grain_W_per_m_K": {"a": 9.2, "b": 3.9, "c": 13}, "frequency_below_which_heat_is_carried_in_100_nm_grains_cm-1": {"50%": 116, "90%": 237}, "percent_of_heat_by_the_lowest_three_branches_in_100_nm_grains": 42, "lattice_thermal_diffusivity_mm2_per_s": 5.3, "isochoric_heat_capacity_MJ_per_m3_K": 2.65, "heat_carriers": {"median_free_path_nm": 49, "median_speed_km_per_s": 3.6, "median_lifetime_ps": 12, "percent_of_heat_capacity_that_carries_half_the_heat": 1.1}, "heat_carriers_along_the_best_direction": {"median_speed_km_per_s": 3.3, "median_lifetime_ps": 12, "percent_of_heat_capacity_that_carries_half_the_heat": 0.78}, "heat_carriers_along_the_worst_direction": {"median_speed_km_per_s": 2.2, "median_lifetime_ps": 15, "percent_of_heat_capacity_that_carries_half_the_heat": 0.46}, "frequency_below_which_heat_is_carried_cm-1": {"50%": 88, "90%": 208}, "percent_of_heat_by_frequency_cm-1": {"0 to 50": 20, "50 to 100": 39, "100 to 150": 19, "150 to 200": 11, "200 to 250": 6, "250 to 300": 2, "over 300": 4}, "percent_of_heat_by_branch": {"1": 19, "2": 23, "3": 9, "4": 22, "5": 4, "6": 1, "7 to 42": 22}, "modes_that_carry_the_most_heat": [{"branch": 4, "at": "q = (0, 1/5, 1/5)", "equivalent_wavevectors": 4, "frequency_cm-1": 63, "speed_km_per_s": 8.8, "lifetime_ps": 41, "percent_of_heat": 5.2}, {"branch": 4, "at": "q = (1/7, 1/5, 0)", "equivalent_wavevectors": 4, "frequency_cm-1": 78, "speed_km_per_s": 7.7, "lifetime_ps": 21, "percent_of_heat": 2.3}, {"branch": 1, "at": "q = (0, 1/5, 0)", "equivalent_wavevectors": 2, "frequency_cm-1": 20, "speed_km_per_s": 2.8, "lifetime_ps": 270, "percent_of_heat": 2.1}, {"branch": 1, "at": "q = (0, 0, 1/5)", "equivalent_wavevectors": 2, "frequency_cm-1": 17, "speed_km_per_s": 2.9, "lifetime_ps": 310, "percent_of_heat": 2.0}, {"branch": 2, "at": "q = (1/7, 1/5, 1/5)", "equivalent_wavevectors": 8, "frequency_cm-1": 54, "speed_km_per_s": 4.5, "lifetime_ps": 30, "percent_of_heat": 2.0}, {"branch": 2, "at": "q = (1/7, 0, 1/5)", "equivalent_wavevectors": 4, "frequency_cm-1": 50, "speed_km_per_s": 4.7, "lifetime_ps": 41, "percent_of_heat": 1.8}, {"branch": 2, "at": "q = (0, 1/5, 1/5)", "equivalent_wavevectors": 4, "frequency_cm-1": 38, "speed_km_per_s": 4.2, "lifetime_ps": 62, "percent_of_heat": 1.8}, {"branch": 2, "at": "q = (0, 0, 1/5)", "equivalent_wavevectors": 2, "frequency_cm-1": 27, "speed_km_per_s": 4.2, "lifetime_ps": 120, "percent_of_heat": 1.7}], "heat_capacity_weighted_anharmonic_linewidth_percent_of_frequency": 1.4, "cubic_forces_at_classical_thermal_displacements_percent_of_harmonic": 15, "four_phonon_percent_of_heat_carrying_phonons_scattering": 13, "tunnelling_percent_of_conductivity": 3}, "ground_state": {"method": "r²SCAN+U", "program": "dft", "energy_above_hull_meV_per_atom": 90, "magnetic_order": "antiferromagnetic"}, "notes_on_the_results": {"notes": ["The conductivity would be 17% higher without four-phonon scattering, and 1% higher in the relaxation-time approximation.", "Our own correction for the longest sound waves, which phono3py's mesh samples poorly, gives 12% of the conductivity.", "Tunnelling isn't calculated again for the mean values without four-phonon scattering, with one isotope of each element and in grains, but is held at 0.49 W/(m K).", "By the fitted force constants, the lowest optical mode at Γ is 35 cm⁻¹, with 56% of its kinetic energy on O and 44% on Cr; and the lowest mode of the waves that double the cell, at the zone-boundary point q = (0, 1, 0), is 81 cm⁻¹, with 50% of its kinetic energy on Cr, 37% on O and 13% on Si. Under 40 cm⁻¹ the fit can be off by tens of cm⁻¹, and can hide a weak instability.", "A separate calculation of its harmonic spectrum, by frozen waves, found no imaginary mode at its own wavevectors.", "The remaining notes are on the crystal's structure and ground state.", "The lowest calculated mixture of competing phases rests on the fitted energy of Cr, with which that metal's compounds are usually off by 0.1 eV for each of its atoms, and seldom by over 0.3. Alloys and other metal-rich compounds of Cr are left out in r²SCAN+U, and one of them might lower the mixture."]}, "run_times": {"this_property": ["Drawing of randomly displaced supercells: 2 s on 4 vCPUs (AMD EPYC).", "r²SCAN+U single point, 100 runs (spin-polarised): from 13 s (56 atoms, 6 k-points) to 45 s (70 atoms, 2×2×2 k-mesh) on 16 vCPUs (AMD EPYC), summing to 41 min.", "r²SCAN+U single point, 4 runs (42 atoms, 6 k-points, spin-polarised): 22 to 31 s each on 4 vCPUs (AMD EPYC), summing to 1.8 min.", "PBEsol+U single point, 5 runs (14 atoms, spin-polarised): from 9 s (32 k-points, light settings) to 26 s (240 k-points) on 4 vCPUs (AMD EPYC), summing to 67 s.", "PBEsol+U search for the lowest filling of the orbitals, 2 runs (14 atoms, 3×3×3 k-mesh, spin-polarised, light settings): 7 to 20 s each on 4 vCPUs (AMD EPYC).", "PBEsol+U relaxation (14 atoms, 63 k-points, spin-polarised, 5 steps): 22 s on 4 vCPUs (AMD EPYC).", "PBEsol+U single point with band energies (14 atoms, 240 k-points, bands at 71 k-points, spin-polarised): 18 s on 16 vCPUs (AMD EPYC).", "PBEsol+U single point with band energies (14 atoms, 240 k-points, bands at 4 k-points, spin-polarised): 25 s on 4 vCPUs (AMD EPYC).", "PBEsol+U DFPT permittivity and Born charges with their ground state (14 atoms, 5×5×5 k-mesh, 6×6×6 k-mesh for the field's response in a reduced basis, 800-point k-mesh for the sum of the electric susceptibility, spin-polarised): 3.0 min on 16 vCPUs (AMD EPYC).", "phono3py and FourPhonon, phonon Boltzmann transport with three-phonon scattering and randomly sampled four-phonon processes, after a fit of force constants to given forces (14 atoms, 700 three-phonon q-points): 4.2 min on 16 vCPUs (Intel Xeon).", "Together these used 13 vCPU-hours."]}}